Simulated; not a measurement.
{"material": "amorphous Y₉₀Hf₁₀ oxide", "family": "amorphous high-κ oxides", "design": {"base": "Y", "second": "Hf", "second_percent": 10, "third": null, "third_percent": 0, "fourth": null, "fourth_percent": 0, "nitrogen": 0}, "nominal_atomic_percent": {"Hf": 3.92, "O": 60.78, "Y": 35.29}, "method": "The learned potential PET-MAD-S 1.6 cooled 6 melts of about 102 atoms (starting temperature 3700 to 3900 K) at 83 to 740 K/ps, with its pressure corrected to DFT's, to 45% of their starting temperature, and then to 300 K in a few ps. r²SCAN+rVV10 then relaxed each glass's atoms and volume at 0 K. Springs kept the hot anions from pairing. So fast a quench leaves more disorder than a real glass has, and the composition may really crystallise or unmix. VASP then calculated the cells in r²SCAN+rVV10 at one k-point, without spin. A cell counts as relaxed if no force is over 0.15 eV/Å. A learned potential proposes how the ions follow a strain or a field, and directions in which it slides are pinned. That can leave one cell's modulus a fifth too high. The moduli are Voigt's averages, an upper bound. Neighbours are counted within 1.32 times the cation's usual distance to its three nearest anions, and their means are over the cations. The mean bond length averages each kind of bond's median. The formation energy is from the elements' crystals and molecules, whose runs had their own cutoff and k-meshes, with no correction. The electrons' responses are plain r²SCAN's. The spectrum is of independent electrons on a finer mesh, with the empty bands raised by HSE06's shift. Tauc's line is fitted where α is 30,000 to 200,000 per cm, and no gap is given where it ends well below the cells' lowest transitions. The index is at 633 nm, from ε∞ in a finite field, with that spectrum's dispersion.", "check_against_measurements": {"summary": "Against measurements on dense films and bulk glasses of oxides and oxynitrides, this method's mean error, and its root-mean-square error in a change, were: density 1% low and 5% (45 cases); Young's modulus 18% low and 21% (29 cases); index 1% high and 3% (34 cases); dielectric constant κ 3% low and 37% (76 cases); Tauc gap 13% low and 23% (31 cases, and 1 with no value). Over amorphous materials of all sorts, they were 1% high and 2% for 50 bond lengths, and 1% high and 13% for 53 coordination numbers. No formation energy or thermal conductivity was compared.", "properties": {"density": {"bar": "met", "least_change_taken_as_resolved": "12%"}, "Young's modulus": {"bar": "missed, with an error in a change of 21% (23% among films), against a bar of 11% and 64% for predicting no change", "least_change_taken_as_resolved": "26%"}, "refractive index": {"bar": "missed, with an error in a change of 4.1% among films, against a bar of 3.5% and 19% for predicting no change", "least_change_taken_as_resolved": "7%"}, "dielectric constant κ": {"bar": "missed, with an error in a change of 37% (45% among films), against a bar of 15% and 90% for predicting no change", "least_change_taken_as_resolved": "57%"}, "Tauc gap": {"bar": "missed, with an error in a change of 23%, against a bar of 9% and 39% for predicting no change", "least_change_taken_as_resolved": "26%"}, "mean bond length": {"bar": "missed, with an error in a change of 2.7% among films, against a bar of 2% and 22% for predicting no change", "least_change_taken_as_resolved": "4%"}, "mean coordination number": {"bar": "missed, with an error in a change of 13% (15% among films), against a bar of 10% and 69% for predicting no change", "least_change_taken_as_resolved": "17%"}}}, "density_g_per_cm3": {"mean": 5.531, "standard_error": 0.042, "cells": 6}, "youngs_modulus_gpa": {"mean": 118.168, "standard_error": 4.688, "cells": 6}, "refractive_index": {"mean": 1.996, "standard_error": 0.009, "cells": 4}, "static_dielectric_constant": {"mean": 18.561, "standard_error": 0.634, "cells": 4}, "tauc_gap_ev": {"mean": 5.337, "standard_error": 0.034, "cells": 4}, "mean_coordination": {"mean": 6.071, "standard_error": 0.068, "cells": 6}, "mean_bond_length_angstrom": {"mean": 2.261, "standard_error": 0.004, "cells": 6}, "formation_energy_ev_per_atom": {"mean": -3.821, "standard_error": 0.007, "cells": 6}, "reuss_lower_bound_on_youngs_modulus_gpa": 106.269, "neighbours": {"Hf": {"O": {"number": 6.042, "median_distance_angstrom": 2.095}}, "O": {"Hf": {"number": 0.39, "median_distance_angstrom": 2.095}, "Y": {"number": 3.527, "median_distance_angstrom": 2.28}}, "Y": {"O": {"number": 6.074, "median_distance_angstrom": 2.28}}}, "spectrum": {"note": "Near and below the gap it includes the defect states that so fast a quench leaves.", "photon_energy_ev": [4.3, 4.8, 5.3, 5.8, 6.3, 6.8, 7.3, 7.8, 8.3], "epsilon_2": [0.0, 0.0, 0.039, 0.267, 0.944, 2.034, 3.286, 4.216, 4.855]}, "notes_on_the_results": {"remarks": ["2 of the 6 melts showed Bragg peaks at first, and ended amorphous only when cooled again, faster.", "HSE06's highest filled and lowest empty levels at Γ, which may be a defect's, lie 5.18, 5.07, 5.13, 5.04 eV apart in the cells. It puts the six levels on each side of the gap 1.06 eV further apart, on average, than r²SCAN does.", "Tauc's line is fitted to the cells' mean r²SCAN spectrum of independent electrons, raised by that much, where α is 30,000 to 200,000 cm⁻¹. α first reaches 10,000 cm⁻¹ at 5.45 eV and 100,000 cm⁻¹ at 6.25 eV.", "The cells' own indices are 2.014, 1.978, 2.010, 1.984, and those cells' mean density is 5.559 g/cm³."]}, "run_times": ["melt and quench on the learned potential PET-MAD-S 1.6 (with VASP's single points, to correct its pressure), 6 runs (102 atoms): 4,256 to 16,607 s each on 4 vCPUs (AMD EPYC, Intel Xeon).", "r²SCAN+rVV10 relaxation in VASP, 6 runs (102 atoms): 370 to 837 s each on 16 vCPUs (AMD EPYC, Intel Xeon).", "r²SCAN response to a field in VASP, 4 runs (102 atoms): 1,339 to 5,461 s each on 16 vCPUs (AMD EPYC, Intel Xeon).", "r²SCAN+rVV10 force constants in VASP, 4 runs (102 atoms): 594 to 1,778 s each on 16 vCPUs (AMD EPYC, Intel Xeon).", "r²SCAN+rVV10 elastic constants in VASP, 6 runs (102 atoms): 1,023 to 2,069 s each on 16 vCPUs (AMD EPYC, Intel Xeon).", "HSE06 levels in VASP, 4 runs (102 atoms): 401 to 761 s each on 16 vCPUs (AMD EPYC).", "r²SCAN optical spectrum in VASP, 4 runs (102 atoms): 797 to 1,110 s each on 16 vCPUs (AMD EPYC, Intel Xeon)."]}